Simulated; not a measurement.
{"subject": "A step of wet etching: the Si–O bond of Si(OSiH₃)F₂–OSiH₃, attacked in water by water, with 2 further water molecules", "context": "The cluster is a free molecule that stands for one site of SiO₂, with no lattice to hold it. The etchant is met in rinses and every aqueous bath. Clusters and etchants are crossed systematically, so this needn't be a workable etch, and one step's rate isn't a film's etch rate.", "cluster_smiles": "F[Si:1](F)(O[SiH3])[O:2][SiH3]", "etchant_smiles": "[OH2:3]", "numbered_atoms": "1 is the centre, 2 leaves it, and 3 or an atom like it attacks. Protons on N, O, S and halogens are free to move, so the names are of the starting forms.", "total_charge": 0, "method": {"search": "A learned potential (OrbMol-v2), with a correction for the solvent that we fitted to DFT, searched at random for the complexes, intermediates and saddles, with protons passing directly or by way of the other molecules. It kept only paths on which the named etchant breaks the named bond, though a water may bind the centre too, and which leave the cluster's other bonds whole. So an attack by another of the molecules, on another bond or on a capping group may be faster. Most of that search ran on a quicker network that we taught to copy the potential, which then refined the lowest. All structures are closed shells, so no path by way of radicals, or of the solid's own electrons and holes, was searched.", "structures_and_vibrations": "B3LYP-D4 in PySCF, in a C-PCM continuum of water with SMD's radii (but at least 2 Å for metals), then converged the lowest candidates, followed each saddle downhill to both its ends by relaxations in short steps, and gave the vibrations, by differences of its forces. Its basis is def2-SVP on H to F, and def2-TZVP on heavier atoms without the main groups' f functions, with diffuse functions on N, chalcogens and halogens. Every structure, vibration and energy here is from DFT or beyond. ", "energies": "Final energies are single points by PySCF, in the def2-TZVPD basis with density fitting, in SMD's continuum of water at 25 °C, with SMD18's radii for Br and I and at least 2 Å for each metal. Elements past Kr have def2's scalar-relativistic core potentials, and there is no other relativity, no spin–orbit coupling and no counterpoise correction. The second continuum is C-PCM, with 1.2 times the van der Waals radii (1.32 Å for H, and at least 2.4 Å for metals) and no surface tensions. The values in a vacuum are on the same structures. There most ions with two or more negative charges don't bind their last electrons, which only the basis holds in. CCSD(T) is a composite estimate of its basis limit in a vacuum, with ωB97M-V's solvation energy added: Hartree–Fock in quadruple zeta, MP2's correlation extrapolated from triple and quadruple zeta (both by PySCF), and Psi4's DLPNO-CCSD(T) less its local MP2 in triple zeta, with its normal cut-offs, but for a tight one on pairs and looser ones on triples. The bases are jun-cc-pV(n+d)Z for H, B to F and Al to Cl, cc-pwCVnZ for the d block, and aug-cc-pwCVnZ less its highest diffuse shell for the heavier p block, with core potentials from Cu on. The d block's outer cores and the heavier p block's d shells are correlated, and other cores are frozen. On 14 small reactions of ours, the local approximation was 0.014 eV (0.6% of their mean size) from canonical CCSD(T) on average, and at most 0.04 eV (3%), and bound every complex a little too weakly.", "charges_and_bond_orders": "Charges, Wiberg's bond orders (both in intrinsic atomic orbitals) and frontier levels are ωB97M-V's in SMD. Atoms are numbered by their lines in that point's own structure, and angles are in degrees.", "free_energies": "A free energy adds to each method's energy the zero-point and thermal terms of a rigid rotor and harmonic oscillator, with Grimme's free-rotor entropy for soft modes, at 1 mol/L. Each state is the lowest arrangement that was found for it, with no symmetry number or entropy of conformers, so values are for one bond. Changes of conformer and of hydrogen bonds, the moves of protons away from an intermediate's centre or within the reactants' and products' complexes, and a metal's uptake of water are all taken to be fast.", "barriers_and_rates": "The barrier is the largest rise in free energy along the path, from the separate reactants, their complex, or any intermediate that is reached before that rise's top. B3LYP-D4, with estimated thermal terms, judges which minima off the path are so reached. But where such a minimum seemed deep enough to raise the barrier, and its way in lay within about 30 kJ/mol of that top, ωB97M-V at 25 °C settles it for all methods. Every method's barrier is along the path that is lowest by ωB97M-V, which needn't be its own lowest. Rates are Eyring's, with no tunnelling or recrossing. The continuum is that of pure water at 25 °C at every temperature, which is a rough stand-in for a hot or concentrated bath, and its own entropy is counted in the energy. Bringing molecules together costs a gas's entropy here, so a barrier from the separate reactants probably grows too fast with temperature, by roughly 15 kJ/mol in 100 K, and these rates give no reliable activation energy."}, "known_errors": "These calculations missed their check against measurements, in every method. On 31 measured rates of molecules in water, ωB97M-V's barriers are 13 kJ/mol (17%) off on average, which is over a hundredfold in rate. It orders 49 of 53 clearly different pairs of molecules' rates rightly, but its differences are about as far off as the measured ones are large. Against 19 etch rates of Si, Ge and their compounds, each taken as one site's barrier, it's 27 kJ/mol (30%) off, and orders only 16 of 21 clear pairs rightly, so it doesn't predict selectivities. Its 22 activation energies are 30 kJ/mol (51%) too low on average. No molecule tested an oxidation, fluoride's attack on Si, or any bond of Si or Ge but Si–O, and nothing tested HfO₂, ZrO₂, a low-k film or any III–V compound but AlN. For Si–O bonds, ωB97M-V's barriers are 13 kJ/mol (19%) too high on average for four methylsiloxanes with H₃O⁺ and OH⁻, but 30 (30%) too low against six etch rates of silica. In our own tests, three new searches in place of the one, with an earlier and less thorough way of following them up, moved 102 barriers by 4 kJ/mol (6%) on average, 13 of them by over 10, and by at most 26. Converging and vibrating the structures again in a triple-zeta basis on every atom moved 21 smaller cases' barriers by 1.2 kJ/mol (1.4%) on average, and by at most 4. The forces leave out the grid's response. Adding it, on a finer grid, moved 34 structures' free energies by 0.3 kJ/mol on average (0.4% of a typical barrier), and by at most 3.", "separate_reactants": {"about": "The zero of every level is the cluster alone at 1 mol/L, and the etchant together with its waters at 18.4 mol/L, which is pure water's 55.3 shared among such clusters, each in the continuum.", "cluster": {"centre": "Si2", "centre's_charge": 2.09, "centre's_neighbours": [{"atoms": "Si2–O6", "group": "O(Si), which leaves", "length_ang": 1.59, "bond_order": 0.78, "charge": -1.02, "hydrogen_bonds_accepted": 0}, {"atoms": "Si2–F1", "group": "F", "length_ang": 1.597, "bond_order": 0.64, "charge": -0.58, "hydrogen_bonds_accepted": 0, "angle_from_the_leaving_atom": 109}, {"atoms": "Si2–F3", "group": "F", "length_ang": 1.596, "bond_order": 0.64, "charge": -0.58, "hydrogen_bonds_accepted": 0, "angle_from_the_leaving_atom": 109}, {"atoms": "Si2–O4", "group": "O(Si)", "length_ang": 1.589, "bond_order": 0.78, "charge": -1.02, "hydrogen_bonds_accepted": 0, "angle_from_the_leaving_atom": 115}], "highest_filled_eV": -11.351, "lowest_empty_eV": 0.655, "imaginary_modes_counted_as_real_per_cm": ["36i"]}, "etchant_with_its_waters": {"molecules": "3 H₂O", "highest_filled_eV": -11.383}}, "mechanism": "associative: the centre takes a new group, and the bond breaks afterwards", "lowest_path_found": [{"point": "the reactants' complex", "molecules": "Si₃H₆O₂F₂ + 3 H₂O", "free_energy_at_25_C_kJ_per_mol": {"ωB97M-V": 26.9, "PBE0-D3(BJ)": 31.5, "r²SCAN-D4": 25.4, "LC-ωPBE-D3(BJ)": 31.9, "CCSD(T)": 32.5, "ωB97M-V in C-PCM": 27.2}, "energy_without_thermal_terms_by_ωB97M-V_kJ_per_mol": -30.1, "centre": "Si2", "centre's_charge": 2.06, "centre's_neighbours": [{"atoms": "Si2–O6", "group": "O(Si), which leaves", "length_ang": 1.605, "bond_order": 0.76, "charge": -1.01, "hydrogen_bonds_accepted": 1}, {"atoms": "Si2–F1", "group": "F", "length_ang": 1.601, "bond_order": 0.64, "charge": -0.58, "hydrogen_bonds_accepted": 0, "angle_from_the_leaving_atom": 107}, {"atoms": "Si2–F3", "group": "F", "length_ang": 1.595, "bond_order": 0.64, "charge": -0.57, "hydrogen_bonds_accepted": 0, "angle_from_the_leaving_atom": 110}, {"atoms": "Si2–O4", "group": "O(Si)", "length_ang": 1.591, "bond_order": 0.78, "charge": -1.01, "hydrogen_bonds_accepted": 0, "angle_from_the_leaving_atom": 116}]}, {"point": "saddle 1", "what": "Between the two ends of its descents, Si2–O8 forms.", "unstable_mode_per_cm": "160i", "that_mode_mostly_changes": ["Si2–O8"], "free_energy_at_25_C_kJ_per_mol": {"ωB97M-V": 40.6, "PBE0-D3(BJ)": 45.9, "r²SCAN-D4": 38.2, "LC-ωPBE-D3(BJ)": 46.2, "CCSD(T)": 50.5, "ωB97M-V in C-PCM": 40.6}, "energy_without_thermal_terms_by_ωB97M-V_kJ_per_mol": -21.0, "centre": "Si2", "centre's_charge": 2.01, "centre's_neighbours": [{"atoms": "Si2–O6", "group": "O(Si), which leaves", "length_ang": 1.62, "bond_order": 0.73, "charge": -1.01, "hydrogen_bonds_accepted": 1}, {"atoms": "Si2–F1", "group": "F", "length_ang": 1.638, "bond_order": 0.58, "charge": -0.6, "hydrogen_bonds_accepted": 0, "angle_from_the_leaving_atom": 99}, {"atoms": "Si2–F3", "group": "F", "length_ang": 1.606, "bond_order": 0.63, "charge": -0.57, "hydrogen_bonds_accepted": 0, "angle_from_the_leaving_atom": 117}, {"atoms": "Si2–O4", "group": "O(Si)", "length_ang": 1.61, "bond_order": 0.75, "charge": -1.01, "hydrogen_bonds_accepted": 0, "angle_from_the_leaving_atom": 119}, {"atoms": "Si2–O8", "group": "OH₂", "length_ang": 2.287, "bond_order": 0.21, "charge": -0.74, "hydrogen_bonds_accepted": 0, "angle_from_the_leaving_atom": 82}]}, {"point": "intermediate 1", "what": "an adduct", "molecules": "Si₃H₈O₃F₂ + 2 H₂O", "free_energy_at_25_C_kJ_per_mol": {"ωB97M-V": 24.2, "PBE0-D3(BJ)": 26.9, "r²SCAN-D4": 19.2, "LC-ωPBE-D3(BJ)": 25.5, "CCSD(T)": 34.0, "ωB97M-V in C-PCM": 27.1}, "energy_without_thermal_terms_by_ωB97M-V_kJ_per_mol": -34.1, "centre": "Si2", "centre's_charge": 1.97, "centre's_neighbours": [{"atoms": "Si2–O6", "group": "O(Si), which leaves", "length_ang": 1.646, "bond_order": 0.7, "charge": -1.03, "hydrogen_bonds_accepted": 0}, {"atoms": "Si2–F1", "group": "F", "length_ang": 1.698, "bond_order": 0.52, "charge": -0.62, "hydrogen_bonds_accepted": 0, "angle_from_the_leaving_atom": 94}, {"atoms": "Si2–F3", "group": "F", "length_ang": 1.631, "bond_order": 0.6, "charge": -0.59, "hydrogen_bonds_accepted": 0, "angle_from_the_leaving_atom": 117}, {"atoms": "Si2–O4", "group": "O(Si)", "length_ang": 1.644, "bond_order": 0.7, "charge": -1.02, "hydrogen_bonds_accepted": 0, "angle_from_the_leaving_atom": 121}, {"atoms": "Si2–O10", "group": "OH₂", "length_ang": 1.866, "bond_order": 0.42, "charge": -0.71, "hydrogen_bonds_accepted": 0, "angle_from_the_leaving_atom": 90}]}, {"point": "saddle 2", "what": "Between the two ends of its descents, H21 moves from O10 to O9.", "unstable_mode_per_cm": "47i", "that_mode_mostly_changes": ["O9–H21"], "free_energy_at_25_C_kJ_per_mol": {"ωB97M-V": 59.1, "PBE0-D3(BJ)": 58.1, "r²SCAN-D4": 48.8, "LC-ωPBE-D3(BJ)": 59.2, "CCSD(T)": 71.7, "ωB97M-V in C-PCM": 63.9}, "energy_without_thermal_terms_by_ωB97M-V_kJ_per_mol": -10.5, "centre": "Si2", "centre's_charge": 1.98, "centre's_neighbours": [{"atoms": "Si2–O6", "group": "O(Si), which leaves", "length_ang": 1.693, "bond_order": 0.62, "charge": -1.03, "hydrogen_bonds_accepted": 0}, {"atoms": "Si2–F1", "group": "F", "length_ang": 1.672, "bond_order": 0.55, "charge": -0.62, "hydrogen_bonds_accepted": 0, "angle_from_the_leaving_atom": 164}, {"atoms": "Si2–F3", "group": "F", "length_ang": 1.657, "bond_order": 0.59, "charge": -0.59, "hydrogen_bonds_accepted": 0, "angle_from_the_leaving_atom": 91}, {"atoms": "Si2–O4", "group": "O(Si)", "length_ang": 1.655, "bond_order": 0.67, "charge": -1.01, "hydrogen_bonds_accepted": 1, "angle_from_the_leaving_atom": 100}, {"atoms": "Si2–O10", "group": "OH₂", "length_ang": 1.787, "bond_order": 0.5, "charge": -0.71, "hydrogen_bonds_accepted": 0, "angle_from_the_leaving_atom": 86}], "other_changing_bonds": [{"atoms": "O9–H21", "length_ang": 1.394, "bond_order": 0.27}, {"atoms": "O10–H21", "length_ang": 1.079, "bond_order": 0.56}]}, {"point": "intermediate 2", "what": "an adduct", "molecules": "Si₃H₇O₃F₂⁻ + H₃O⁺ + H₂O", "free_energy_at_25_C_kJ_per_mol": {"ωB97M-V": 38.2, "PBE0-D3(BJ)": 37.5, "r²SCAN-D4": 26.5, "LC-ωPBE-D3(BJ)": 39.0, "CCSD(T)": 54.4, "ωB97M-V in C-PCM": 51.8}, "energy_without_thermal_terms_by_ωB97M-V_kJ_per_mol": -30.3, "centre": "Si2", "centre's_charge": 1.95, "centre's_neighbours": [{"atoms": "Si2–O6", "group": "O(Si), which leaves", "length_ang": 1.657, "bond_order": 0.69, "charge": -1.02, "hydrogen_bonds_accepted": 0}, {"atoms": "Si2–F1", "group": "F", "length_ang": 1.762, "bond_order": 0.43, "charge": -0.61, "hydrogen_bonds_accepted": 1, "angle_from_the_leaving_atom": 90}, {"atoms": "Si2–F3", "group": "F", "length_ang": 1.696, "bond_order": 0.51, "charge": -0.65, "hydrogen_bonds_accepted": 0, "angle_from_the_leaving_atom": 92}, {"atoms": "Si2–O4", "group": "O(Si)", "length_ang": 1.658, "bond_order": 0.69, "charge": -1.02, "hydrogen_bonds_accepted": 0, "angle_from_the_leaving_atom": 119}, {"atoms": "Si2–O9", "group": "OH", "length_ang": 1.697, "bond_order": 0.64, "charge": -0.83, "hydrogen_bonds_accepted": 1, "angle_from_the_leaving_atom": 121}]}, {"point": "saddle 3", "what": "Between the two ends of its descents, H17 moves from O9 to O6.", "unstable_mode_per_cm": "511i", "that_mode_mostly_changes": ["O6–H17", "O9–H17"], "free_energy_at_25_C_kJ_per_mol": {"ωB97M-V": 45.7, "PBE0-D3(BJ)": 42.2, "r²SCAN-D4": 32.7, "LC-ωPBE-D3(BJ)": 44.4, "CCSD(T)": 60.1, "ωB97M-V in C-PCM": 50.6}, "energy_without_thermal_terms_by_ωB97M-V_kJ_per_mol": -17.3, "note": "By ωB97M-V, with the thermal terms, it lies under a neighbouring minimum, and so is no barrier from that side.", "centre": "Si2", "centre's_charge": 1.97, "centre's_neighbours": [{"atoms": "Si2–O6", "group": "O(Si), which leaves", "length_ang": 1.815, "bond_order": 0.46, "charge": -0.92, "hydrogen_bonds_accepted": 1}, {"atoms": "Si2–F1", "group": "F", "length_ang": 1.635, "bond_order": 0.6, "charge": -0.6, "hydrogen_bonds_accepted": 0, "angle_from_the_leaving_atom": 88}, {"atoms": "Si2–F3", "group": "F", "length_ang": 1.703, "bond_order": 0.52, "charge": -0.63, "hydrogen_bonds_accepted": 0, "angle_from_the_leaving_atom": 178}, {"atoms": "Si2–O4", "group": "O(Si)", "length_ang": 1.654, "bond_order": 0.67, "charge": -1.01, "hydrogen_bonds_accepted": 0, "angle_from_the_leaving_atom": 88}, {"atoms": "Si2–O8", "group": "OH", "length_ang": 1.67, "bond_order": 0.7, "charge": -0.88, "hydrogen_bonds_accepted": 1, "angle_from_the_leaving_atom": 89}], "other_changing_bonds": [{"atoms": "O6–H17", "length_ang": 1.224, "bond_order": 0.39}, {"atoms": "O9–H17", "length_ang": 1.192, "bond_order": 0.43}]}, {"point": "intermediate 3", "what": "an adduct", "molecules": "Si₃H₈O₃F₂ + 2 H₂O", "free_energy_at_25_C_kJ_per_mol": {"ωB97M-V": 45.8, "PBE0-D3(BJ)": 45.6, "r²SCAN-D4": 38.8, "LC-ωPBE-D3(BJ)": 46.7, "CCSD(T)": 57.1, "ωB97M-V in C-PCM": 47.3}, "energy_without_thermal_terms_by_ωB97M-V_kJ_per_mol": -22.0, "centre": "Si2", "centre's_charge": 1.98, "centre's_neighbours": [{"atoms": "Si2–O6", "group": "OH(Si), which leaves", "length_ang": 1.877, "bond_order": 0.4, "charge": -0.85, "hydrogen_bonds_accepted": 0}, {"atoms": "Si2–F1", "group": "F", "length_ang": 1.627, "bond_order": 0.61, "charge": -0.59, "hydrogen_bonds_accepted": 0, "angle_from_the_leaving_atom": 87}, {"atoms": "Si2–F3", "group": "F", "length_ang": 1.685, "bond_order": 0.54, "charge": -0.62, "hydrogen_bonds_accepted": 0, "angle_from_the_leaving_atom": 178}, {"atoms": "Si2–O4", "group": "O(Si)", "length_ang": 1.645, "bond_order": 0.68, "charge": -1.01, "hydrogen_bonds_accepted": 0, "angle_from_the_leaving_atom": 85}, {"atoms": "Si2–O8", "group": "OH", "length_ang": 1.66, "bond_order": 0.71, "charge": -0.88, "hydrogen_bonds_accepted": 1, "angle_from_the_leaving_atom": 88}]}, {"point": "saddle 4", "what": "Between the two ends of its descents, Si2–O6 breaks.", "unstable_mode_per_cm": "150i", "that_mode_mostly_changes": ["Si2–O6"], "free_energy_at_25_C_kJ_per_mol": {"ωB97M-V": 44.8, "PBE0-D3(BJ)": 48.4, "r²SCAN-D4": 41.2, "LC-ωPBE-D3(BJ)": 50.0, "CCSD(T)": 55.3, "ωB97M-V in C-PCM": 46.1}, "energy_without_thermal_terms_by_ωB97M-V_kJ_per_mol": -16.8, "note": "By ωB97M-V, with the thermal terms, it lies under a neighbouring minimum, and so is no barrier from that side.", "centre": "Si2", "centre's_charge": 2.01, "centre's_neighbours": [{"atoms": "Si2–O6", "group": "OH(Si), which leaves", "length_ang": 2.274, "bond_order": 0.21, "charge": -0.87, "hydrogen_bonds_accepted": 0}, {"atoms": "Si2–F1", "group": "F", "length_ang": 1.64, "bond_order": 0.58, "charge": -0.61, "hydrogen_bonds_accepted": 0, "angle_from_the_leaving_atom": 176}, {"atoms": "Si2–F3", "group": "F", "length_ang": 1.61, "bond_order": 0.62, "charge": -0.58, "hydrogen_bonds_accepted": 0, "angle_from_the_leaving_atom": 80}, {"atoms": "Si2–O4", "group": "O(Si)", "length_ang": 1.623, "bond_order": 0.71, "charge": -1.02, "hydrogen_bonds_accepted": 0, "angle_from_the_leaving_atom": 79}, {"atoms": "Si2–O8", "group": "OH", "length_ang": 1.614, "bond_order": 0.81, "charge": -0.92, "hydrogen_bonds_accepted": 0, "angle_from_the_leaving_atom": 86}]}, {"point": "the products' complex", "molecules": "Si₂H₄O₂F₂ + SiH₄O + 2 H₂O", "free_energy_at_25_C_kJ_per_mol": {"ωB97M-V": 30.5, "PBE0-D3(BJ)": 25.1, "r²SCAN-D4": 22.3, "LC-ωPBE-D3(BJ)": 31.6, "CCSD(T)": 36.7, "ωB97M-V in C-PCM": 32.5}, "energy_without_thermal_terms_by_ωB97M-V_kJ_per_mol": -27.8, "centre": "Si2", "centre's_charge": 2.06, "centre's_neighbours": [{"atoms": "Si2–O6", "group": "OH(Si), which leaves", "length_ang": 3.994, "bond_order": 0, "charge": -0.89, "hydrogen_bonds_accepted": 1}, {"atoms": "Si2–F1", "group": "F", "length_ang": 1.598, "bond_order": 0.64, "charge": -0.58, "hydrogen_bonds_accepted": 0}, {"atoms": "Si2–F3", "group": "F", "length_ang": 1.611, "bond_order": 0.61, "charge": -0.57, "hydrogen_bonds_accepted": 1}, {"atoms": "Si2–O4", "group": "O(Si)", "length_ang": 1.591, "bond_order": 0.77, "charge": -1.02, "hydrogen_bonds_accepted": 0}, {"atoms": "Si2–O9", "group": "OH", "length_ang": 1.595, "bond_order": 0.85, "charge": -0.94, "hydrogen_bonds_accepted": 0}]}], "barrier": {"at_25_C_kJ_per_mol": {"ωB97M-V": 59.1, "PBE0-D3(BJ)": 58.1, "r²SCAN-D4": 48.8, "LC-ωPBE-D3(BJ)": 59.2, "CCSD(T)": 71.7, "ωB97M-V in C-PCM": 63.9}, "range_over_the_methods_kJ_per_mol": 22.9, "that_range_as_percent_of_ωB97M-V's_barrier": 39, "by_ωB97M-V_it_runs": "from the separate reactants to saddle 2", "its_parts_by_ωB97M-V_kJ_per_mol": {"energy_in_a_vacuum": -11.5, "the_continuum": 1.0, "zero_point_energy": 12.8, "thermal_enthalpy": -8.8, "minus_T_times_entropy": 65.5}, "the_same_rise_by_the_structures'_B3LYP-D4_kJ_per_mol": 66.6}, "rates": [{"celsius": 25, "barrier_by_ωB97M-V_kJ_per_mol": 59.1, "log10_of_the_rate_per_second_in_pure_water": {"ωB97M-V": 2.4, "PBE0-D3(BJ)": 2.6, "r²SCAN-D4": 4.2, "LC-ωPBE-D3(BJ)": 2.4, "CCSD(T)": 0.2, "ωB97M-V in C-PCM": 1.6}}, {"celsius": 80, "barrier_by_ωB97M-V_kJ_per_mol": 70.4, "log10_of_the_rate_per_second_in_pure_water": {"ωB97M-V": 2.4, "PBE0-D3(BJ)": 2.6, "r²SCAN-D4": 4.0, "LC-ωPBE-D3(BJ)": 2.4, "CCSD(T)": 0.6, "ωB97M-V in C-PCM": 1.7}}, {"celsius": 160, "barrier_by_ωB97M-V_kJ_per_mol": 86.9, "log10_of_the_rate_per_second_in_pure_water": {"ωB97M-V": 2.5, "PBE0-D3(BJ)": 2.6, "r²SCAN-D4": 3.7, "LC-ωPBE-D3(BJ)": 2.5, "CCSD(T)": 1.0, "ωB97M-V in C-PCM": 1.9}}], "net_reaction": {"about": "That bond's reaction with the neutral reagent, between separate molecules in the continuum with no explicit water, each at 1 mol/L but for water, which is pure. Against eight measured equilibria, ωB97M-V's net reactions are 28 kJ/mol (109%) too favourable for the four in which HF replaces a borate's OH, and 6 (47%) off on average for the rest.", "smiles": "F[Si](F)(O[SiH3])O[SiH3] + O >> O[SiH3] + O[Si](F)(F)O[SiH3]", "free_energy_at_25_C_kJ_per_mol": {"ωB97M-V": 6.5, "PBE0-D3(BJ)": 7.6, "r²SCAN-D4": 5.5, "LC-ωPBE-D3(BJ)": 9.4, "CCSD(T)": 9.1, "ωB97M-V in C-PCM": 7.0}, "energy_without_thermal_terms_by_ωB97M-V_kJ_per_mol": 17.1}, "other_saddles_or_held_points": {"about": "These are the structures' own B3LYP-D4 energies, with no thermal terms, above the reactants' complex. None is on the paths above.", "list": [{"between": ["the products' complex", "intermediate 2"], "is_a_saddle": true, "energy_kJ_per_mol": 29.3, "changing_bonds_ang": ["Si–O 1.88", "O–H 1.25", "O–H 1.17"]}, {"between": ["the products' complex", "intermediate 1"], "is_a_saddle": true, "energy_kJ_per_mol": 40.5, "changing_bonds_ang": ["Si–O 1.83", "O–H 1.39", "O–H 1.63", "O–H 1.09"]}, {"between": ["intermediate 3", "intermediate 1"], "is_a_saddle": true, "energy_kJ_per_mol": 42.9, "changing_bonds_ang": ["O–H 1.39", "O–H 1.61", "O–H 1.09"]}]}, "starts_in_the_search": 10078, "series": ["Si–OSiH₃, with F or OSiH₃ on the centre, in which what changes is the number of OSiH₃ groups on the centre", "Si(OSiH₃)–OSiH₃, with OH or F on the centre, in which what changes is the number of F groups on the centre", "Si(OSiH₃)F₂–OSiH₃ with each etchant"], "structures_ang": {"the separate cluster": ["F 0.261 2.665 0.626", "Si -0.542 1.388 0.104", "F -1.991 1.951 -0.260", "O 0.155 0.840 -1.214", "Si 0.895 -0.224 -2.245", "O -0.681 0.331 1.283", "Si -0.407 -1.057 2.145", "H 0.279 -0.064 -3.579", "H 0.693 -1.600 -1.737", "H 2.336 0.105 -2.293", "H 0.588 -1.880 1.422", "H 0.105 -0.674 3.479", "H -1.691 -1.781 2.269"], "the reactants' complex": ["F 1.576 2.279 -1.628", "Si 0.981 0.918 -1.031", "F -0.204 0.569 -2.040", "O 2.148 -0.163 -1.075", "Si 2.672 -1.737 -1.014", "O 0.396 1.271 0.421", "Si 0.401 0.724 2.001", "O -2.484 2.154 0.088", "O -2.886 -0.570 -0.231", "O -0.333 -1.618 -0.134", "H 4.114 -1.698 -1.347", "H 2.486 -2.281 0.346", "H 1.946 -2.545 -2.016", "H 0.710 1.897 2.848", "H 1.439 -0.315 2.163", "H -0.941 0.202 2.329", "H -2.791 0.406 -0.115", "H -2.719 2.679 -0.692", "H -3.455 -0.854 0.500", "H -1.515 2.203 0.137", "H -0.274 -2.226 0.617", "H -1.266 -1.294 -0.128"], "saddle 1": ["F -1.633 -1.097 2.169", "Si -0.521 -0.067 1.547", "F -0.284 0.781 2.890", "O 0.637 -1.104 1.129", "Si 1.025 -2.681 0.824", "O -1.416 0.616 0.382", "Si -1.826 2.098 -0.249", "O 0.998 1.487 0.833", "O 1.796 0.546 -1.552", "O -0.416 -1.039 -1.993", "H -0.174 -3.426 0.377", "H 1.560 -3.288 2.065", "H 2.062 -2.696 -0.231", "H -1.749 3.134 0.804", "H -0.924 2.429 -1.373", "H -3.215 1.976 -0.744", "H 1.371 1.191 -0.044", "H 1.758 1.564 1.430", "H 1.835 1.234 -2.233", "H 1.018 -0.013 -1.794", "H -0.837 -0.974 -2.863", "H -1.067 -0.670 -1.373"], "intermediate 1": ["F 1.253 1.965 -0.607", "Si -0.029 0.969 -0.106", "F -1.105 2.116 -0.537", "O 0.528 0.861 1.437", "Si 1.884 1.340 2.249", "O 0.308 -0.205 -1.208", "Si 1.484 -0.479 -2.335", "O -0.955 -2.228 1.747", "O -3.231 -0.592 -1.439", "O -1.515 -0.002 0.467", "H 1.973 2.819 2.301", "H 1.770 0.806 3.625", "H 3.103 0.791 1.607", "H 1.200 -1.803 -2.937", "H 1.455 0.559 -3.393", "H 2.824 -0.504 -1.702", "H -0.714 -2.049 2.671", "H -0.173 -2.662 1.369", "H -2.759 -0.772 -2.268", "H -3.819 0.153 -1.646", "H -1.298 -0.854 0.959", "H -2.180 -0.229 -0.254"], "saddle 2": ["F 0.067 0.100 2.206", "Si -0.500 -0.465 0.738", "F -1.919 -0.846 1.502", "O -0.552 1.019 0.007", "Si -1.053 1.493 -1.504", "O -0.904 -1.450 -0.577", "Si -2.138 -2.433 -1.030", "O 1.688 2.520 1.033", "O 3.080 0.232 1.268", "O 1.146 -1.146 0.592", "H -0.156 0.942 -2.546", "H -2.444 1.047 -1.752", "H -0.987 2.971 -1.520", "H -2.261 -3.592 -0.109", "H -1.834 -2.929 -2.394", "H -3.432 -1.706 -1.060", "H 0.857 2.118 0.706", "H 1.976 3.114 0.323", "H 3.342 0.097 2.193", "H 2.682 1.147 1.224", "H 2.010 -0.594 0.925", "H 1.332 -1.640 -0.225"], "intermediate 2": ["F 0.077 0.266 0.438", "Si -0.344 0.454 -1.263", "F -0.666 0.568 -2.924", "O -1.894 -0.038 -0.944", "Si -2.733 -0.432 0.418", "O 0.028 2.067 -1.175", "Si 0.511 3.087 0.026", "O 0.994 -1.657 2.058", "O 0.864 -0.693 -1.584", "O 2.091 -2.299 -0.107", "H -2.159 -1.628 1.082", "H -4.121 -0.739 -0.004", "H -2.761 0.695 1.382", "H 1.834 2.696 0.572", "H 0.624 4.436 -0.578", "H -0.480 3.136 1.128", "H 0.510 -0.913 1.635", "H 0.312 -2.284 2.348", "H 3.041 -2.083 -0.090", "H 0.970 -0.902 -2.525", "H 1.695 -2.123 0.848", "H 1.608 -1.613 -0.742"], "saddle 3": ["F 0.855 -0.223 2.036", "Si 0.819 0.427 0.535", "F 2.044 1.525 0.977", "O 1.748 -0.232 -0.664", "Si 3.226 0.030 -1.349", "O -0.468 -0.775 0.098", "Si -0.418 -1.797 -1.230", "O -0.270 1.662 0.257", "O -2.462 -0.824 1.458", "O -2.866 1.711 1.161", "H 3.321 1.409 -1.886", "H 3.358 -0.942 -2.459", "H 4.310 -0.196 -0.364", "H -0.284 -1.037 -2.491", "H -1.734 -2.481 -1.212", "H 0.650 -2.810 -1.105", "H -1.461 -0.829 0.811", "H 0.104 2.544 0.407", "H -2.251 -1.033 2.384", "H -2.759 0.148 1.427", "H -3.493 1.926 0.453", "H -1.968 1.798 0.757"], "intermediate 3": ["F 1.536 -0.224 1.584", "Si 0.690 -0.842 0.339", "F 1.353 -2.372 0.582", "O 1.276 -0.702 -1.192", "Si 2.135 -1.600 -2.282", "O 0.013 0.887 0.068", "Si 0.016 1.705 -1.419", "O -0.863 -1.337 0.649", "O -2.747 -0.050 2.245", "O -1.034 1.998 2.062", "H 2.230 -0.788 -3.516", "H 3.493 -1.883 -1.762", "H 1.433 -2.873 -2.571", "H -0.739 2.945 -1.127", "H 1.392 2.041 -1.830", "H -0.691 0.908 -2.439", "H -1.475 2.831 1.830", "H -0.940 -2.283 0.846", "H -2.127 -0.576 1.688", "H -2.777 -0.513 3.097", "H -0.414 1.382 0.892", "H -1.761 1.346 2.256"], "saddle 4": ["F 1.205 -2.327 -1.869", "Si 0.809 -0.974 -1.030", "F 1.921 -0.013 -1.687", "O 1.130 -1.478 0.479", "Si 1.589 -2.804 1.355", "O 0.419 0.938 0.138", "Si 0.237 0.967 1.794", "O -0.706 -0.813 -1.564", "O -0.563 2.911 -1.295", "O -2.605 1.079 -1.035", "H 1.544 -2.416 2.781", "H 0.653 -3.925 1.102", "H 2.965 -3.204 0.977", "H 1.531 0.693 2.456", "H -0.228 2.327 2.160", "H -0.770 -0.028 2.224", "H -1.318 -0.099 -1.270", "H -2.966 1.120 -0.134", "H 0.131 1.734 -0.402", "H -0.195 2.950 -2.192", "H -3.375 0.947 -1.610", "H -1.408 2.414 -1.379"], "the products' complex": ["F -0.346 0.848 4.057", "Si 0.117 0.596 2.548", "F 0.869 -0.827 2.620", "O -1.160 0.443 1.611", "Si -2.252 -0.248 0.581", "O 0.579 -0.116 -1.354", "Si -0.101 -0.375 -2.841", "O 1.585 2.197 -0.366", "O 1.133 1.759 2.149", "O 1.469 -2.166 0.105", "H -2.386 0.615 -0.611", "H -3.548 -0.334 1.291", "H -1.787 -1.600 0.203", "H -0.520 0.954 -3.340", "H -1.278 -1.274 -2.739", "H 0.879 -0.980 -3.780", "H 1.338 -1.928 1.039", "H 1.051 2.932 -0.707", "H 1.316 1.968 1.173", "H 1.216 1.383 -0.797", "H 0.920 -2.956 -0.026", "H 0.905 -0.891 -0.816"]}, "run_times": ["search by a learned potential (OrbMol-v2) plus a model of solvation, 3 runs (9 to 22 atoms): 125 to 1,266 s each on 16 vCPUs (AMD EPYC).", "convergence of saddles, with the descents to their ends, by B3LYP-D4 in C-PCM water, in PySCF, 7 runs (22 atoms): 394 to 555 s each on 8 vCPUs (AMD EPYC, Intel Xeon).", "relaxation of the lowest candidates by B3LYP-D4 in C-PCM water, in PySCF, 6 runs (22 atoms): 29 to 356 s each on 8 vCPUs (AMD EPYC).", "vibrations by B3LYP-D4 in C-PCM water, in PySCF, 10 runs (13 to 22 atoms): 110 to 628 s each on 16 vCPUs (AMD EPYC, Intel Xeon).", "def2-TZVPD single points in PySCF, in four functionals in SMD water, and in ωB97M-V also in C-PCM and a vacuum, 17 runs (3 to 22 atoms): 18 to 675 s each on 4 vCPUs (AMD EPYC, Intel Xeon).", "relaxation of the lowest candidates by B3LYP-D4 in C-PCM water, in PySCF, 5 runs (3 to 13 atoms): 17 to 294 s each on 4 vCPUs (AMD EPYC).", "vibrations by B3LYP-D4 in C-PCM water, in PySCF, 4 runs (3 to 10 atoms): 7 to 150 s each on 4 vCPUs (AMD EPYC, Intel Xeon).", "search by a learned potential (OrbMol-v2) plus a model of solvation, 3 runs (3 to 10 atoms): 10 to 237 s each on 4 vCPUs (AMD EPYC, Intel Xeon)."]}